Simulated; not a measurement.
{"formula": "WFe3Al2", "space_group": "P4/mmm", "property": "magnetic ordering temperature, exchange couplings and magnons", "method": {"name": "r²SCAN linear response, with a classical Monte Carlo", "program": "The DFT code and UppASD 6.0.2"}, "notes": ["The spins are turned slightly, with all the electrons free to relax, and the energy is mapped on E = −Σ J e·e over pairs of unit vectors, so a positive J favours parallel spins.", "The Curie–Weiss temperature is much rougher than an ordering temperature, and can have the wrong sign where couplings compete.", "A coupling's neighbours are the number of such pairs that an atom of its first site has, on average.", "An element's sites are numbered as they come in the structure.", "The values leave out spin–orbit coupling.", "The remaining notes are on the crystal's structure and ground state.", "r²SCAN puts the magnetic metals Cr, Fe and Co too low in energy beside many of their compounds, so one that has been made can seem unstable, most of all where that element is among its competing phases.", "r²SCAN can give a metal moments that are too large, or that the real one lacks, and can choose the wrong order."], "caution": "Some of these results are doubtful; see the notes after them.", "values": {"neel_temperature_K": 761, "mean_field_temperature_K": 1030, "curie_weiss_temperature_K": -970, "model_keeps_the_order": true, "magnon_bandwidth_meV": 357, "fastest_magnon_speed_km_per_s": 89, "slowest_magnon_speed_km_per_s": 69, "mean_spins_with_what_they_induce_μB": {"Fe1": 2.04, "Fe2": 1.86}, "chief_couplings": [{"pair": "Fe1–Fe2", "distance_Å": 2.87, "neighbours": 2, "spins": "parallel", "J_meV": 23.2}, {"pair": "Fe1–Fe2", "distance_Å": 4.12, "neighbours": 8, "spins": "opposed", "J_meV": -11.7}, {"pair": "Fe1–Fe1", "distance_Å": 2.96, "neighbours": 4, "spins": "opposed", "J_meV": -34.5}, {"pair": "Fe1–Fe1", "distance_Å": 4.18, "neighbours": 4, "spins": "parallel", "J_meV": -4.2}, {"pair": "Fe2–Fe2", "distance_Å": 2.96, "neighbours": 4, "spins": "opposed", "J_meV": -49.5}, {"pair": "Fe2–Fe2", "distance_Å": 3.06, "neighbours": 1, "spins": "opposed", "J_meV": 20.4}, {"pair": "Fe2–Fe2", "distance_Å": 4.18, "neighbours": 4, "spins": "parallel", "J_meV": -16.6}, {"pair": "Fe2–Fe2", "distance_Å": 5.92, "neighbours": 4, "spins": "parallel", "J_meV": 9.7}]}, "structure": {"cell": {"a": 2.958, "c": 8.795}, "sites": [["W", "1a", 0, 0, 0], ["Fe", "1d", 0.5, 0.5, 0.5], ["Fe", "2h", 0.5, 0.5, 0.1742], ["Al", "2g", 0, 0, 0.3381]], "relaxed_in": "r²SCAN", "starting_structure": "a calculated one from the Alexandria database"}, "ground_state": {"method": "r²SCAN", "program": "dft", "energy_above_hull_meV_per_atom": 105, "magnetic_order": "antiferromagnetic"}, "notes_on_the_results": {"notes": ["In this calculation it is a metal.", "All of one atom's couplings add up to: Fe1 +240, Fe2 +277 meV. In such a sum each counts as positive where it favours this order. The model fades them out between 12 and 24 Å, and each sum is of the faded ones, though the chief couplings are given whole. Couplings that aren't listed change these sums markedly. In the model, parallel spins lie 260 meV per spin above this order, with the structure held.", "In the model this order is stable against every small turn, so no spiral, canting or other order lies lower.", "Couplings that oppose this order cancel 38% of those that favour it. The Monte Carlo's figure is sensitive to errors in that share.", "The magnons are from linear spin-wave theory without anisotropy. The higher magnons would be broadened by the electrons' spin flips.", "The response is on a k-mesh of 576 points, with a smearing of 0.1 eV.", "A metal's distant couplings converge slowly. In our test on 142 metals of up to 16 atoms, by the force theorem, a k-mesh 1.5 times as fine, with the couplings faded out by 36 Å, changed the mean-field temperature by a median 1%. It changed those stiffnesses and magnon speeds that we would give as values by a median 3%, and one in ten by over 14%, and it reversed the order's stability against small turns in 9 of the metals."]}, "run_times": {"this_property": ["r²SCAN single point (12 atoms, 100 k-points, spin-polarised, light settings): 13 s on 4 vCPUs (AMD EPYC).", "r²SCAN single point with exchange couplings (12 atoms, 576 k-points, spin-polarised): 8.2 min on 8 vCPUs (Intel Xeon).", "UppASD, classical Heisenberg Monte Carlo temperature scan with the model's ground state and spin waves (6 spins and 6,796 couplings per cell, supercells of some thousands of spins): 13 min on 4 vCPUs (Intel Xeon).", "Together these used 2.0 vCPU-hours."]}}